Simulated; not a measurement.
{"formula": "Cs3Ca2I2Cl5", "space_group": "I4/mmm", "property": "Bader charges", "method": {"name": "r²SCAN+rVV10, with Bader's analysis of the density", "program": "our DFT code", "known_error": "In our tests on over 100 crystals, our DFT code's and VASP's mean charges of an element differed by 0.01 e in the median, and by about 0.3 e at most, in perchlorates, where our DFT code's match a calculation with all the electrons."}, "notes": ["Sites are numbered by element in the order of the structure's list, and are given only where an element's atoms differ by 0.05 e or more.", "A Bader charge is not an oxidation state: in a salt it's usually smaller, and in an alloy it also counts how the atoms share the space.", "Our own script averages the atoms' charges, and gives any maximum of the density on a bond between two like atoms of a non-metal or metalloid to those atoms.", "The values leave out spin–orbit coupling.", "The remaining notes are on the crystal's structure and ground state.", "The gap of a halide in r²SCAN+rVV10 is typically 25 to 35% too narrow, by our tests.", "With spin–orbit coupling a gap in r²SCAN+rVV10 is usually too narrow, so it needn't be nearer the real one than the gap without."], "values": {"mean_charges_e": {"Cs": 0.85, "Ca": 1.58, "I": -0.78, "Cl": -0.83}, "charges_of_unlike_sites_e": {"Cs1": 0.88, "Cs2": 0.83}, "mean_basin_volumes_Å3": {"Cs": 38.8, "Ca": 13.0, "I": 58.3, "Cl": 33.6}}, "structure": {"cell": {"a": 5.405, "c": 29.457}, "sites": [["Cs", "2a", 0, 0, 0], ["Cs", "4e", 0, 0, 0.1733], ["Ca", "4e", 0, 0, 0.4087], ["I", "4e", 0, 0, 0.3031], ["Cl", "2b", 0, 0, 0.5], ["Cl", "8g", 0, 0.5, 0.0887]], "relaxed_in": "r²SCAN+rVV10", "starting_structure": "a calculated one from the Alexandria database"}, "ground_state": {"method": "r²SCAN+rVV10", "program": "our DFT code", "energy_above_hull_meV_per_atom": 0, "magnetic_order": "none"}, "run_times": {"this_property": ["Our DFT code, r²SCAN+rVV10 single point with Bader charges (12 atoms, 100 k-points): 48 s on 4 vCPUs (Intel Xeon)."]}}